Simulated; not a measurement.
{"formula": "Ir2PdZn8", "space_group": "Cmmm", "property": "optical response and colour of a metal", "method": {"name": "r²SCAN", "program": "dft", "known_error": "In our tests on 21 metals, its reflectance near 633 nm missed the measured one by 4 percentage points in the median, but by 19 to 28 in copper, TiN and AuAl₂, and in an earlier test by 38 in VN."}, "notes": ["The spectrum is that of independent particles, without local fields or spin–orbit coupling. The free electrons' damping isn't calculated, but taken as 0.1 eV. The transitions between bands are smeared by 0.1 eV, and their lifetimes, which would smooth peaks and dips, are left out.", "A reflectance is a flat surface's at normal incidence, and the colour is that of its mirror reflection in daylight. They and ε are means over polarisations. The film is free-standing and has that mean ε, and the sunlight is AM1.5G. The sphere is far smaller than the wavelength, and a value for a range is a mean over photon energy.", "The lowest plasmon is taken as the first energy at which ε₁ rises through zero with an ε₂ under 2, or under 5 if that zero is sharp. The strongest peak of energy loss can lie far higher. Over 8 eV ε₁ often grazes zero, so the plasmon can be many eV wide, and another zero could have counted. Its energy hasn't been tested against measurement."], "structure": {"cell": {"a": 7.775, "b": 10.127, "c": 4.144}, "sites": [["Ir", "4i", 0, 0.1258, 0], ["Pd", "2c", 0.5, 0, 0.5], ["Zn", "4h", 0.1685, 0, 0.5], ["Zn", "4j", 0, 0.2542, 0.5], ["Zn", "8p", 0.1666, 0.3651, 0]], "relaxed_in": "r²SCAN", "starting_structure": "a calculated one from the Alexandria database"}, "values": {"unscreened_plasma_energy_of_free_electrons_eV": 4.92, "least_unscreened_plasma_energy_over_polarisations_eV": 4.24, "polarisation_of_plasmon_and_onset": "along c", "lowest_plasmon_eV": 14.36, "interband_onset_eV": null, "reflectance_percent": {"450 nm": 51, "550 nm": 59, "633 nm": 62, "650 nm": 63}, "permittivity_at_633_nm": {"ε1": -7.9, "ε2": 16}, "interband_ε2": {"0.5 eV": 76, "0.75 eV": 60, "1 eV": 42, "1.25 eV": 28, "1.5 eV": 24, "2 eV": 16, "3 eV": 9.9, "5 eV": 7.2}, "plasmonic_quality_−ε1/ε2_at_633_nm": 0.49, "colour_CIELAB": {"L*": 81, "a*": 0, "b*": 6, "C*": 6}, "sunlight_absorbed_by_an_opaque_piece_percent": 35, "daylight_through_a_10_nm_film_percent": 29, "width_of_hyperbolic_range_eV": 0.0, "absorption_of_a_small_sphere_in_water_um2_per_um3": {"400 to 700 nm": 20, "700 to 1350 nm": 4.5}, "mean_interband_ε2_from_800_to_2500_nm": 43}, "ground_state": {"method": "r²SCAN", "program": "dft", "energy_above_hull_meV_per_atom": 95, "magnetic_order": "none"}, "notes_on_the_results": {"notes": ["The free electrons' plasma energy is 4.92 eV (4.5 along a, 4.2 along b and 5.9 along c). The plasmon is given for light polarised along c, where the crystal conducts best. That polarisation's ε₁ first rises through zero at 4.10 eV, but with an ε₂ of 7.2 that is too damped to count as a plasmon. The lowest zero that is sharp, or has little loss, is the plasmon at 14.36 eV.", "For light polarised along c, the ε₂ of the transitions between bands is already over 1 at 0.3 eV, the lowest energy that is looked at, so no onset is given. A clear window, in which it stays under 1 just above the plasmon, is looked for only where the plasmon lies under 5 eV.", "At 633 nm, by axis, ε is −4.5 + 12i along a, −6.2 + 21i along b and −13 + 16i along c. Depending on the polarisation, it reflects 54% along a, 61% along b and 69% along c, a contrast of 15 points.", "The absorption of a small sphere of it in water has no strong, clear peak between 0.5 and 5 eV, but rises to 67 μm² per μm³ by 5 eV. The sphere's plasmon needs ε₁ near −3.5 and a small ε₂.", "From 2.56 eV to 3.25 eV, ε₁ is negative for one polarisation and positive for another, and that is the widest of several such stretches. But to count as hyperbolic it has to be larger in size than ε₂ in both, and no such range is 0.05 eV wide. Within that stretch it comes nearest at 2.88 eV, where ε is 2.8 + 11i along a, −7.3 + 14i along b and −3.3 + 7.0i along c."]}, "run_times": {"this_property": ["r²SCAN single point with independent-particle optics (11 atoms, 336 k-points, 168-point k-mesh for the optics, 143 bands, k·p interpolation between the k-points): 3.1 min on 4 vCPUs (Intel Xeon)."]}}